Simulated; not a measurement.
{"formula": "LiNpMo2O8", "space_group": "C2", "property": "Mössbauer parameters", "of": {"nucleus": "237Np"}, "method": {"name": "r²SCAN", "program": "dft", "known_error": "In our tests its isomer shifts missed 6 measured ones by 6 mm/s on average, of a range of 92."}, "notes": ["The parameters are for atoms at rest. They are calculated with harder PAW data than usual. Velocities are for the γ ray of 59.54 keV. They are calculated without the U, on the structure and in the magnetic order that r²SCAN+U gave. The coupling is eQVzz, for the ground level's tabulated quadrupole moment Q of +3886 mb (Stone, IAEA, INDC(NDS)-0833, 2021).", "The isomer shift is against NpAl₂, from the density at the nucleus by a straight line that is fitted to the measured shifts of 6 sites. So few sites, of which only one is in a metal, make the known error itself unsure. The one of Np(VI) was missed by 16 mm/s when it was left out of the fit. We haven't compared this nucleus's calculated couplings with measured ones.", "Spin–orbit coupling is left out, which can move the gradients at and beside Np. In our tests it moved some heavy elements' by next to nothing, and Bi's in Bi₂Se₃ by over half.", "The gradients are those of the magnetic state, whose order, uneven filling of the orbitals or slight distortion can give a site a gradient or an asymmetry that the structure's symmetry forbids.", "The remaining notes are on the crystal's structure and ground state.", "The ground state's moments on neptunium are the spins alone, without the orbital moments that spin–orbit coupling brings. The real moments on neptunium, and their order, may be quite different, or they may vanish.", "With spin–orbit coupling a gap in r²SCAN+U is usually too narrow, so it needn't be nearer the real one than the gap without.", "r²SCAN+U can choose the wrong magnetic order, or give one to a crystal that really has none."], "caution": "The crystal's structure or ground state is in some doubt; see the notes after the results.", "values": {"sites": {"Np": {"isomer_shift_mm_per_s": 27, "quadrupole_coupling_mm_per_s": null}}}, "structure": {"cell": {"a": 7.402, "b": 11.432, "c": 5.186, "beta": 133.87}, "sites": [["Li", "2a", 0, 0, 0], ["Np", "2b", 0, 0.7099, 0.5], ["Mo", "2a", 0, 0.4553, 0], ["Mo", "2b", 0, 0.1997, 0.5], ["O", "4c", 0.1512, 0.5426, 0.9107], ["O", "4c", 0.1528, 0.1178, 0.4015], ["O", "4c", 0.233, 0.3681, 0.3809], ["O", "4c", 0.2357, 0.2835, 0.8858]], "relaxed_in": "r²SCAN+U (U = 1 eV on Np and 2.7 eV on Mo)", "starting_structure": "a calculated one from the Open Quantum Materials Database"}, "ground_state": {"method": "r²SCAN+U", "program": "dft", "energy_above_hull_meV_per_atom": 36, "magnetic_order": "ferromagnetic"}, "notes_on_the_results": {"notes": ["At Np the calculation gives a quadrupole coupling eQVzz of +34.13 mm/s, from Vzz = +17.4 at 67° to its shortest bond (to O) and η = 0.94, with Vzz in 10²¹ V/m².", "No quadrupole coupling is given as a value, since the f shell may be partly filled, and this calculation can't be relied on for which of its orbitals are filled.", "No hyperfine field is given, since at Np it usually comes mostly from the 5f electrons' orbital moment, which needs spin–orbit coupling.", "The remaining notes are on the crystal's structure and ground state.", "The crystal's relaxation moved far from the starting structure.", "The crystal's relaxation began in space group I-4 with 12 atoms in the primitive cell, and didn't keep that symmetry.", "The electrons with a U may settle in several states, and this is the lowest that a search found in this cell. An order of f orbitals can distort a crystal far more here than it really does."]}, "run_times": {"this_property": ["r²SCAN single point (12 atoms, 60 k-points, spin-polarised): 59 s on 4 vCPUs (Intel Xeon).", "r²SCAN single point (12 atoms, 245 k-points, spin-polarised): 45 s on 16 vCPUs (Intel Xeon).", "r²SCAN single point with electric field gradients (12 atoms, 245 k-points, spin-polarised, 800 eV cutoff): 2.0 min on 16 vCPUs (Intel Xeon).", "Together these used 48 vCPU-minutes."]}}